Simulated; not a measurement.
{"formula": "NiPd3", "space_group": "Pmm2", "property": "magnetocrystalline anisotropy and orbital moments", "method": {"name": "r²SCAN with spin–orbit coupling, in the projected form, by second variation, summed by tetrahedra", "program": "dft", "known_error": "On 20 ferromagnetic metals in our tests, given their measured structures and orders, it had the measured easy direction for 16 and the anisotropy constant within a factor of two for 10, but another order can reverse its sign. r²SCAN has no unique form for spins that can tilt. On 60 random magnets with small cells, in the DFT code but with smearing, older PAW data and coarser k-meshes, the spin–orbit part in its multicollinear form, which we trust less, differed from the projected form's by a median of 21%, and had the other sign for 6. In the projected form, second variation came within 10% of self-consistent runs for 56 of the 58 of those that had both."}, "notes": ["The anisotropy field is 2K/M, the magnetic hardness is √(K/μ₀M²), and the bound on the energy product is for a coercivity as large as that field.", "The anisotropy is for 0 K, and includes the dipolar energy. We haven't tested the orbital moments against measurements.", "An element's sites are numbered as they come in the structure.", "The remaining notes are on the crystal's structure and ground state.", "r²SCAN can give a metal moments that are too large, or that the real one lacks, and can choose the wrong order."], "structure": {"cell": {"a": 2.723, "b": 4.486, "c": 4.649}, "sites": [["Ni", "1a", 0, 0, 0], ["Pd", "1b", 0, 0.5, 0.3266], ["Pd", "1c", 0.5, 0, 0.4928], ["Pd", "1d", 0.5, 0.5, 0.8326]], "relaxed_in": "r²SCAN", "starting_structure": "a calculated one from the Alexandria database"}, "values": {"anisotropy_constant_MJ_per_m3": 0.61, "anisotropy_energy_meV_per_magnetic_atom": 0.21, "easy_axis": "c", "hard_axis": "b", "direction_is_clear_of_the_k_point_error": true, "anisotropy_field_T": 3.8, "magnetic_hardness_parameter": 2.16, "bound_on_the_energy_product_kJ_per_m3": 32, "spin_magnetisation_T": 0.4, "orbital_moments_μB": {"spins along c": {"Ni": 0.081, "Pd1": 0.031, "Pd2": 0.032, "Pd3": 0.033}, "spins along a": {"Ni": 0.078, "Pd1": 0.032, "Pd2": 0.034, "Pd3": 0.034}}}, "ground_state": {"method": "r²SCAN", "program": "dft", "energy_above_hull_meV_per_atom": 76, "magnetic_order": "ferromagnetic"}, "notes_on_the_results": {"notes": ["Spin–orbit coupling is added to the collinear state by second variation. In r²SCAN the spin moments within atomic spheres are Ni 1.21, Pd1 0.27, Pd2 0.31, Pd3 0.28 μB. The magnetic atoms are taken to be those of Ni.", "The easiest direction is c. Spins along a cost 0.215 meV per magnetic atom more, and along b, the hardest, 0.695. The barrier between the first two is K = 0.61 MJ/m³, to within about 0.13 from the k-points and how they are summed.", "In meV per magnetic atom, the energy along a less that along c is made of +0.238 from spin–orbit coupling in second variation with smearing, −0.019 from removing the smearing and −0.005 from the dipolar fields between the atoms (without a sample's shape). Half the change in each element's spin–orbit energy is Ni +0.063, Pd +0.158. That splits what two elements cause together equally between them, and would add up to the first part if second order were exact.", "Orbital moments are means over a site's atoms, projected on orthogonalised (Löwdin) atomic orbitals, in second variation, and positive where parallel to the atom's spin.", "The dipolar part is summed over the spin density of the run without spin–orbit coupling. It leaves out each atom's field on itself, taking an atom to be all the points that lie nearest to it.", "In its projected form, r²SCAN sees the spin density only along the direction that is being tested, so a tilt of the spins away from that direction has no exchange field.", "The finest k-mesh has 18,522 points. The directions' energies are summed on it by tetrahedra, which have no smearing but converge more slowly with the k-mesh. The density, the spin and orbital moments and the elements' shares have a Gaussian smearing of 0.1 eV. The PAW data and the cutoff, of 528 eV, are the defaults of the DFT code.", "The remaining notes are on the crystal's structure and ground state.", "The crystal lies 76 meV per atom above another structure of this formula, one built by analogy with a form of NiPdPt₂, in space group P4/mmm."]}, "run_times": {"this_property": ["r²SCAN single point (4 atoms, 686 k-points, spin-polarised): 55 s on 4 vCPUs (Intel Xeon).", "NumPy and SciPy, dipolar sum over the spin density: 3 s on 4 vCPUs (Intel Xeon).", "r²SCAN single point with force-theorem magnetic anisotropy, continued from the converged state, 2 runs (4 atoms, 686 k-points, spin-polarised): 5.8 min (5,488-point k-mesh for the non-self-consistent bands) and 14 min (18,522-point k-mesh for the non-self-consistent bands) on 4 vCPUs (Intel Xeon).", "Together these used 84 vCPU-minutes."]}}